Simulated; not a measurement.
{"formula": "BaPb4S5", "space_group": "Immm", "property": "electric field gradients and quadrupole couplings", "method": {"name": "r²SCAN+rVV10", "program": "dft", "known_error": "In our tests on 74 crystals, 83 quadrupole couplings of various elements lay typically 10% from the measured ones, and within 25% four times in five, though small ones can be far off."}, "notes": ["The gradients are for atoms at rest. Vzz is the tensor's principal value of largest size. A coupling is the size of eQVzz/h, for the isotope's tabulated quadrupole moment Q (Stone, IAEA, INDC(NDS)-0833, 2021). A site's number counts its element's sites in the structure's order.", "Spin–orbit coupling is left out, which can move the gradients at and beside Pb. In our tests it moved some heavy elements' by next to nothing, and Bi's in Bi₂Se₃ by over half.", "We haven't compared a gradient at Pb1 and Pb2 with measurement, so the known error doesn't cover it.", "The remaining notes are on the crystal's structure and ground state.", "Without spin–orbit coupling, the gap in r²SCAN+rVV10 of a compound of Pb, Bi or Po can be far wider than the real one, as it is in PbTe and Bi₂Te₃.", "With spin–orbit coupling a gap in r²SCAN+rVV10 is usually too narrow, so it needn't be nearer the real one than the gap without."], "caution": "Some of these results are doubtful; see the notes after them.", "values": {"sites": {"Ba": {"Vzz_1e21_V_per_m2": -7.45, "asymmetry": 0.7, "isotope": "137Ba", "quadrupole_coupling_size_MHz": 42.5, "highest_NQR_line_MHz": 22.9}, "Pb1": {"Vzz_1e21_V_per_m2": 3.23, "asymmetry": 0.2}, "Pb2": {"Vzz_1e21_V_per_m2": 3.8, "asymmetry": 0.01}, "S1": {"Vzz_1e21_V_per_m2": -8.27, "asymmetry": 0.06, "Vzz_axis": "along b (towards a neighbouring Ba)", "isotope": "33S", "quadrupole_coupling_size_MHz": 13.9, "highest_NQR_line_MHz": 6.95}, "S2": {"Vzz_1e21_V_per_m2": 3.58, "asymmetry": 0.04, "Vzz_axis": "along b (towards a neighbouring Pb)", "isotope": "33S", "quadrupole_coupling_size_MHz": 6.01, "highest_NQR_line_MHz": 3.01}, "S3": {"Vzz_1e21_V_per_m2": -0.45, "asymmetry": 0.8, "Vzz_axis": "along c", "isotope": "33S", "quadrupole_coupling_size_MHz": 0.762, "highest_NQR_line_MHz": 0.42}}}, "structure": {"cell": {"a": 4.258, "b": 6.04, "c": 21.368}, "sites": [["Ba", "2a", 0, 0, 0], ["Pb", "4i", 0, 0, 0.2023], ["Pb", "4i", 0, 0, 0.3978], ["S", "2d", 0.5, 0, 0.5], ["S", "4j", 0.5, 0, 0.107], ["S", "4j", 0.5, 0, 0.3023]], "relaxed_in": "r²SCAN+rVV10", "starting_structure": "a calculated one from the Alexandria database"}, "ground_state": {"method": "r²SCAN+rVV10", "program": "dft", "energy_above_hull_meV_per_atom": 10, "magnetic_order": "none"}, "notes_on_the_results": {"notes": ["By Löwdin's projections, S1's p orbital along the axis of Vzz holds 1.69 electrons, and the two across it 1.52 each on average; S2's p orbital along the axis of Vzz holds 1.53 electrons, and the two across it 1.60 each on average; S3's p orbital along the axis of Vzz holds 1.57 electrons, and the two across it 1.57 each on average. These counts move charge from anions to cations, so they compare only between sites with like neighbours, and to about 0.03 electron. In our tests an imbalance of under 0.2 electron followed the gradient poorly.", "Where the asymmetry is near 1, Vzz's sign and axis say little."]}, "run_times": {"this_property": ["r²SCAN+rVV10 single point with electric field gradients (10 atoms, 200 k-points): 32 s on 4 vCPUs (Intel Xeon).", "r²SCAN+rVV10 single point (10 atoms, 200 k-points): 40 s on 4 vCPUs (Intel Xeon).", "Together these used 4.8 vCPU-minutes."]}}